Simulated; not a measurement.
{"formula": "Na3AmI6", "space_group": "C2", "property": "Bader charges", "method": {"name": "r²SCAN+rVV10, with Bader's analysis of the density", "program": "our DFT code", "known_error": "In our tests on over 100 crystals, our DFT code's and VASP's mean charges of an element differed by 0.01 e in the median, and by about 0.3 e at most, in perchlorates, where our DFT code's match a calculation with all the electrons."}, "notes": ["A Bader charge is not an oxidation state: in a salt it's usually smaller, and in an alloy it also counts how the atoms share the space.", "Our own script averages the atoms' charges, and gives any maximum of the density on a bond between two like atoms of a non-metal or metalloid to those atoms.", "The values leave out spin–orbit coupling.", "The remaining notes are on the crystal's structure and ground state.", "Nearly all the compounds of Am from which the hull is built are copies of like elements' compounds, so a missing competing phase is likelier than usual.", "A partly filled 5f shell has several states in r²SCAN, and a calculation can end in one that is up to 0.1 eV per atom above the lowest, with another gap and another ranking of the magnetic orders. In our tests against measurement, r²SCAN bound trivalent americium too weakly, by about 0.8 eV for each Am atom, and tetravalent by 0.4. So it can make americium divalent where it really isn't.", "The ground state's moments on americium are the spins alone, without the orbital moments that spin–orbit coupling brings. In trivalent americium, the usual kind, the orbital moment cancels the spin, so americium may really have no moment.", "r²SCAN puts the filled 5f levels of americium too high and the empty ones too low, so the real gap may be much wider than r²SCAN's, as it was by 1.5 to 2 eV in our tests of three dioxides.", "r²SCAN+rVV10 can choose the wrong magnetic order, or give one to a crystal that really has none."], "caution": "The crystal's structure or ground state is in some doubt; see the notes after the results.", "structure": {"cell": {"a": 7.866, "b": 13.573, "c": 7.602, "beta": 110.25}, "sites": [["Na", "2a", 0, 0, 0], ["Na", "2a", 0, 0.3361, 0], ["Na", "2b", 0, 0.8365, 0.5], ["Am", "2a", 0, 0.6668, 0], ["I", "4c", 0.2463, 0.8302, 0.2487], ["I", "4c", 0.2444, 0.6683, 0.7561], ["I", "4c", 0.2476, 0.5047, 0.249]], "relaxed_in": "r²SCAN+rVV10", "starting_structure": "a guess, made by putting other elements into another crystal's structure, with its cell estimated from like compounds, by learned potentials and a fit to DFT's volumes"}, "values": {"mean_charges_e": {"Na": 0.86, "Am": 1.72, "I": -0.72}, "mean_basin_volumes_Å3": {"Na": 10.0, "Am": 22.3, "I": 53.9}}, "ground_state": {"method": "r²SCAN+rVV10", "program": "our DFT code", "energy_above_hull_meV_per_atom": 19, "magnetic_order": "antiferromagnetic", "kind_of_order_is_decided_in_this_method": false}, "notes_on_the_results": {"notes": ["The remaining notes are on the crystal's structure and ground state.", "The magnetic order is undecided, since the lowest states are too close to rank with confidence. The spins lie 7.6 Å or more apart and hardly couple, so they would be paramagnetic at all but the lowest temperatures.", "The gap depends on the order: in r²SCAN+rVV10 and on the same k-points, another state, with a net moment of 6.0 μB per formula unit, has a gap that is 0.14 eV narrower.", "The ground state's band edges weren't searched for again with spin–orbit coupling, so its gap with that may be too wide."]}, "run_times": {"this_property": ["Our DFT code, r²SCAN+rVV10 single point with Bader charges (20 atoms, 72 k-points, spin-polarised): 10 min on 16 vCPUs (Intel Xeon)."]}}